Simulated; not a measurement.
{"formula": "CaLa3Ni8", "space_group": "R3m", "property": "electric field gradients and quadrupole couplings", "method": {"name": "r²SCAN", "program": "our DFT code", "known_error": "In our tests on 74 crystals, 83 quadrupole couplings of various elements lay typically 10% from the measured ones, and within 25% four times in five, though small ones can be far off."}, "notes": ["The gradients are for atoms at rest. Vzz is the tensor's principal value of largest size. A coupling is the size of eQVzz/h, for the isotope's tabulated quadrupole moment Q (Stone, IAEA, INDC(NDS)-0833, 2021). A site's number counts its element's sites in the structure's order.", "The gradient at Ni1, Ni2, Ni3 and Ni4 is less sure than the known error says. In our repeats of gradients over 0.3 × 10²¹ V/m² that passed our other checks, our DFT code's and VASP's sizes differed by over a quarter at 17 of 48 sites of Ni and 12 of 44 of Ir, against 4% of all others."], "caution": "Some of these results are doubtful; see the notes after them.", "values": {"sites": {"Ca": {"Vzz_1e21_V_per_m2": -0.15, "asymmetry": 0.0, "isotope": "43Ca", "quadrupole_coupling_size_MHz": 0.15, "highest_NQR_line_MHz": 0.032}, "La1": {"Vzz_1e21_V_per_m2": -3.09, "asymmetry": 0.0, "Vzz_axis": "along c (towards a neighbouring Ca)", "isotope": "139La", "quadrupole_coupling_size_MHz": 15.4, "highest_NQR_line_MHz": 3.3}, "La2": {"Vzz_1e21_V_per_m2": 0.26, "asymmetry": 0.0, "Vzz_axis": "along c (towards a neighbouring La)", "isotope": "139La", "quadrupole_coupling_size_MHz": 1.3, "highest_NQR_line_MHz": 0.279}, "La3": {"Vzz_1e21_V_per_m2": 3.35, "asymmetry": 0.0, "Vzz_axis": "along c (towards a neighbouring La)", "isotope": "139La", "quadrupole_coupling_size_MHz": 16.7, "highest_NQR_line_MHz": 3.57}, "Ni1": {"Vzz_1e21_V_per_m2": -2.58, "asymmetry": 0.0, "isotope": "61Ni", "quadrupole_coupling_size_MHz": 10.1, "highest_NQR_line_MHz": 5.05}, "Ni2": {"Vzz_1e21_V_per_m2": -4.1, "asymmetry": 0.0, "isotope": "61Ni", "quadrupole_coupling_size_MHz": 16.1, "highest_NQR_line_MHz": 8.04}, "Ni3": {"Vzz_1e21_V_per_m2": -3.44, "asymmetry": 0.59, "isotope": "61Ni", "quadrupole_coupling_size_MHz": 13.5, "highest_NQR_line_MHz": 7.11}, "Ni4": {"Vzz_1e21_V_per_m2": -3.14, "asymmetry": 0.8, "isotope": "61Ni", "quadrupole_coupling_size_MHz": 12.3, "highest_NQR_line_MHz": 6.77}}}, "structure": {"cell": {"a": 5.125, "c": 25.197}, "sites": [["Ca", "3a", 0, 0, 0], ["La", "3a", 0, 0, 0.1233], ["La", "3a", 0, 0, 0.5022], ["La", "3a", 0, 0, 0.6288], ["Ni", "3a", 0, 0, 0.314], ["Ni", "3a", 0, 0, 0.8132], ["Ni", "9b", 0.1661, 0.8339, 0.3961], ["Ni", "9b", 0.1664, 0.8336, 0.8975]], "relaxed_in": "r²SCAN", "starting_structure": "a calculated one from the Alexandria database"}, "ground_state": {"method": "r²SCAN", "program": "our DFT code", "energy_above_hull_meV_per_atom": 17, "magnetic_order": "none"}, "notes_on_the_results": {"notes": ["At Ca, Ni1, Ni2, Ni3 and Ni4, a coarser mesh of k-points may change the gradient by up to a quarter, or by 0.04 × 10²¹ V/m² where it is small."]}, "run_times": {"this_property": ["Our DFT code, r²SCAN single point with electric field gradients (12 atoms, 1,323 k-points): 32 s on 16 vCPUs (AMD EPYC).", "Our DFT code, r²SCAN single point with electric field gradients (12 atoms, 500 k-points): 65 s on 4 vCPUs (AMD EPYC).", "Together these used 13 vCPU-minutes."]}}